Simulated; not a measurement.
{"material": "amorphous SiO₂/largely crystalline HfO₂ with an oxide layer of 75% P and 25% In", "family": "dipole layers between amorphous silica and largely crystalline hafnia", "design": {"dopant": "P", "codopant": "In", "share": 25}, "added_cations_1e14_per_cm2": {"In": 1.81, "P": 5.44}, "method": "Learned potentials made this structure. NEP89 quenched the two films, and PET-MAD relaxed them, and then, with every mass set to 25 u, melted the middle of the stack at 5000 K, held it at 3200 K for 4.5 ps, cooled it to 1400 K in 9 ps and then to 100 K, and relaxed it. r²SCAN at 500 eV (PAW, Γ point, dipole correction) then relaxed it for up to 12 steps, towards 0.12 eV/Å. Atoms tagged 0 stayed where the potentials put them, and those tagged 2 moved as one body. The undoped stacks' and crystalline oxides' values were calculated beforehand in the DFT code, with the same PAW files. A threshold shift is the vacuum step of a blank, which is the same stack with a layer of HfO₂, less this stack's. In trials with P alone, no chain of bonds joined the silica to the hafnia in 3 of 16 cells. The shift of such a cell is that of two separate faces with the oxide between them, and not of a bonded gate stack.", "check_against_measurements": "This method missed its check: for six elements, differences between mean shifts were 0.32 V off, where 0.25 was allowed and predicting no change gives 0.44. That supports a large change's direction, and not its size. The other quantities are unchecked. No measured shift was compared for In. No measured shift was compared for P.", "limits": "There is no silicon channel, gate metal or fixed charge, and the layer was put at the interface by hand. The potentials have no explicit long-range electrostatics. PET-MAD's energies favour large dipoles more than r²SCAN's do, so it probably exaggerates differences between layers. The slab's free faces can set its gap. The melt's height is fixed by an assumed volume for each oxide, which the added thickness mostly repeats.", "note": "This is one small glass. Its step scatters from glass to glass by 0.6 to 1.2 V, depending on the layer, so only the mean of many is a prediction. A state's shares are as the DFT code divides it among the atoms, and another division would give other shares.", "zero_of_the_shifts": "The blank only adds HfO₂ to HfO₂, which should shift nothing, yet its vacuum step lies 0.26 ± 0.05 V from that of the stack with no layer, for an unknown cause. So the zero of these shifts is unsure by about that much, and those from the blank were mostly more negative than the measured ones.", "threshold_shift_of_all_cells_V": {"mean": -0.354, "standard_error": 0.098, "cells": 124, "mean_from_the_stack_with_no_layer": -0.081}, "r2SCAN": {"vacuum_step_hafnia_less_silica_eV": -1.863, "slab_gap_eV": 3.87, "highest_filled_state_shares": {"O": 0.95, "Si": 0.03, "Hf": 0.0, "P": 0.0, "In": 0.01}, "lowest_empty_state_shares": {"O": 0.53, "Si": 0.01, "Hf": 0.15, "P": 0.03, "In": 0.27}, "threshold_shift_V": -0.032, "largest_force_left_eV_per_angstrom": 0.109, "dopants": {"In": {"effective_coordination_number": 4.13, "oxygen_bond_angstrom": 2.057, "share_of_its_oxygens_on_Si": 0.56, "share_of_its_oxygens_on_Hf": 0.22}, "P": {"effective_coordination_number": 3.98, "oxygen_bond_angstrom": 1.536, "share_of_its_oxygens_on_Si": 0.12, "share_of_its_oxygens_on_Hf": 0.75}}, "Si_O_Si_bridges": 42, "oxygens_on_one_Si": 12, "O_O_bonds": 0}, "structure_from_the_learned_potentials": {"cell_angstrom": [10.5, 10.5, 30.0], "elements": "O O O O Si Si O Si Si Si Si O O Si O O O O Si O O O Si O O O Si Si O Si Si Si Si O O O O Si O O O Si O Si O O O O Si O O O O O O Si Si O Si O O O O O Si O O O O Si O O Hf O O O O O O O O O O O O O O Hf O Hf O Hf O O Hf O O O O O Hf Hf O Hf O O O O O Hf O Hf Hf Hf O Hf O Hf O Hf O O O O O O Hf Hf Hf O Hf O O O Hf Hf Hf O O O O Hf Hf O O O O P O O P O P P O O O O O O In O O In O P P O O O", "tags": "11100110101111110100100100100100010101110111101110000011010011101010010111211112112221122211221212112121222222211222121212121112221211212112111211111111111111111111111111", "positions_angstrom": [[1.559, 4.244, 11.212], [0.131, 3.092, 13.231], [1.269, 7.124, 12.778], [1.158, 9.436, 7.265], [10.282, 9.322, 8.071], [8.598, 5.903, 13.49], [3.008, 10.066, 12.89], [3.871, 9.848, 6.579], [1.582, 3.39, 12.586], [7.702, 5.45, 6.531], [4.049, 0.118, 9.454], [4.771, 8.341, 13.55], [0.665, 6.513, 10.266], [0.091, 6.926, 11.735], [1.788, 2.656, 18.506], [8.165, 2.507, 12.749], [6.388, 6.367, 6.331], [0.44, 0.043, 11.88], [8.786, 3.986, 8.924], [4.925, 8.612, 6.409], [10.324, 4.314, 9.2], [4.45, 1.598, 8.901], [5.206, 7.167, 7.092], [1.23, 2.009, 16.18], [5.641, 7.363, 8.657], [8.546, 9.056, 5.491], [3.326, 4.908, 14.808], [4.771, 2.083, 7.387], [7.656, 3.997, 5.796], [1.12, 5.017, 9.836], [1.164, 9.407, 5.653], [3.706, 4.853, 7.987], [9.131, 0.048, 5.894], [4.738, 5.02, 9.238], [3.899, 6.18, 7.052], [8.105, 3.714, 10.342], [9.299, 10.493, 7.524], [7.284, 2.957, 11.476], [5.805, 0.068, 12.655], [2.441, 4.112, 13.741], [9.624, 7.906, 7.611], [9.715, 9.712, 11.115], [9.056, 2.156, 15.239], [6.523, 0.151, 11.2], [5.428, 10.015, 10.147], [0.422, 7.996, 5.245], [2.762, 0.186, 10.429], [9.005, 7.233, 14.238], [4.96, 6.531, 9.877], [3.931, 3.467, 7.156], [6.352, 2.299, 7.255], [4.395, 0.877, 6.344], [0.125, 0.099, 5.188], [2.744, 9.601, 5.394], [8.515, 8.538, 18.725], [2.054, 0.416, 11.864], [9.46, 7.758, 5.975], [9.632, 8.226, 11.685], [7.792, 2.586, 6.602], [8.871, 6.288, 5.755], [6.137, 3.964, 12.06], [8.131, 10.219, 11.155], [9.502, 5.747, 12.165], [8.246, 1.367, 5.612], [4.569, 9.915, 13.516], [8.867, 2.793, 7.813], [2.232, 1.961, 12.264], [2.251, 5.004, 8.686], [7.91, 5.144, 8.136], [9.174, 3.06, 13.88], [3.472, 9.816, 8.167], [10.341, 9.588, 9.633], [9.876, 2.237, 16.958], [6.055, 7.397, 18.947], [1.51, 9.5, 24.81], [3.726, 7.209, 10.601], [1.515, 5.55, 18.49], [5.788, 6.21, 21.035], [6.954, 3.95, 19.69], [6.753, 6.002, 24.812], [3.269, 9.426, 21.146], [4.198, 4.23, 19.052], [1.825, 7.75, 22.993], [9.568, 9.505, 24.76], [9.564, 6.009, 24.767], [8.672, 2.82, 18.53], [0.906, 0.36, 20.426], [5.605, 0.752, 24.381], [4.355, 4.259, 22.8], [8.197, 6.006, 23.29], [2.937, 8.68, 16.437], [4.31, 7.547, 20.63], [4.355, 0.752, 22.795], [7.08, 4.254, 22.997], [7.456, 7.84, 20.48], [7.08, 0.754, 22.996], [3.144, 5.804, 21.057], [4.311, 6.012, 24.758], [8.376, 6.142, 21.154], [5.667, 8.737, 16.913], [5.609, 4.254, 24.384], [5.138, 0.55, 20.737], [7.079, 7.754, 22.999], [5.141, 4.216, 20.898], [1.828, 0.752, 22.992], [9.607, 0.754, 22.806], [9.567, 2.504, 24.761], [6.754, 9.504, 24.812], [1.825, 4.256, 22.987], [2.943, 9.502, 23.276], [4.312, 9.505, 24.75], [9.53, 0.695, 20.724], [2.234, 9.746, 19.436], [0.362, 0.752, 24.387], [9.606, 4.256, 22.807], [5.604, 7.753, 24.385], [3.102, 7.852, 18.979], [0.363, 4.253, 24.388], [6.423, 3.013, 17.432], [0.36, 7.751, 24.391], [8.457, 9.552, 21.13], [1.509, 5.999, 24.811], [4.818, 4.304, 15.108], [1.51, 2.506, 24.804], [0.27, 6.608, 16.799], [5.871, 9.109, 20.846], [9.027, 4.339, 20.536], [2.945, 6.004, 23.279], [8.195, 9.504, 23.289], [4.312, 2.504, 24.749], [2.25, 4.138, 20.038], [6.754, 2.503, 24.808], [5.689, 2.37, 21.259], [3.149, 2.802, 21.136], [8.197, 2.503, 23.287], [2.634, 6.824, 16.936], [2.944, 2.505, 23.274], [8.623, 2.434, 21.181], [2.79, 4.672, 16.424], [9.607, 7.751, 22.806], [0.371, 3.904, 20.394], [4.158, 10.112, 16.804], [4.654, 3.981, 17.052], [4.354, 7.752, 22.796], [2.999, 6.503, 14.898], [4.565, 0.141, 14.98], [6.558, 1.719, 10.81], [9.661, 9.397, 18.136], [4.723, 6.341, 17.165], [8.76, 4.55, 14.374], [2.247, 1.852, 17.315], [4.49, 5.589, 12.823], [5.889, 5.465, 12.316], [0.118, 5.438, 17.832], [3.726, 2.071, 16.912], [6.151, 6.248, 11.01], [9.46, 5.619, 18.786], [9.545, 9.35, 16.607], [6.965, 5.994, 13.271], [0.487, 8.852, 18.658], [3.249, 7.354, 12.654], [9.533, 0.431, 18.458], [4.169, 0.133, 19.002], [8.916, 7.464, 16.16], [2.176, 0.325, 17.587], [5.916, 7.319, 17.421], [7.132, 2.695, 18.76], [7.133, 6.675, 16.779], [10.389, 4.161, 17.015], [6.762, 1.31, 19.256]]}, "structure_after_r2SCAN": {"cell_angstrom": [10.5, 10.5, 30.0], "elements": "O O O O Si Si O Si Si Si Si O O Si O O O O Si O O O Si O O O Si Si O Si Si Si Si O O O O Si O O O Si O Si O O O O Si O O O O O O Si Si O Si O O O O O Si O O O O Si O O Hf O O O O O O O O O O O O O O Hf O Hf O Hf O O Hf O O O O O Hf Hf O Hf O O O O O Hf O Hf Hf Hf O Hf O Hf O Hf O O O O O O Hf Hf Hf O Hf O O O Hf Hf Hf O O O O Hf Hf O O O O P O O P O P P O O O O O O In O O In O P P O O O", "tags": "11100110101111110100100100100100010101110111101110000011010011101010010111211112112221122211221212112121222222211222121212121112221211212112111211111111111111111111111111", "positions_angstrom": [[1.643, 4.222, 11.206], [0.248, 3.102, 13.213], [1.325, 7.004, 12.844], [1.158, 9.436, 7.265], [10.282, 9.322, 8.071], [8.649, 5.843, 13.524], [3.083, 10.045, 12.945], [3.871, 9.848, 6.579], [1.704, 3.358, 12.572], [7.702, 5.45, 6.531], [4.107, 0.096, 9.438], [4.848, 8.255, 13.493], [0.718, 6.493, 10.308], [0.148, 6.876, 11.781], [2.146, 2.466, 18.485], [8.279, 2.468, 12.743], [6.388, 6.367, 6.331], [0.531, 0.004, 11.882], [8.786, 3.986, 8.924], [4.925, 8.612, 6.409], [10.326, 4.314, 9.226], [4.45, 1.598, 8.901], [5.206, 7.167, 7.092], [1.592, 1.752, 16.163], [5.641, 7.363, 8.657], [8.546, 9.056, 5.491], [3.561, 4.765, 14.785], [4.771, 2.083, 7.387], [7.656, 3.997, 5.796], [1.141, 4.998, 9.849], [1.164, 9.407, 5.653], [3.706, 4.853, 7.987], [9.131, 0.048, 5.894], [4.75, 5.006, 9.227], [3.899, 6.18, 7.052], [8.126, 3.704, 10.348], [9.299, 10.493, 7.524], [7.362, 2.9, 11.484], [5.873, -0.021, 12.596], [2.593, 4.019, 13.746], [9.624, 7.906, 7.611], [9.795, 9.676, 11.127], [9.305, 2.058, 15.2], [6.601, 0.089, 11.154], [5.516, 9.994, 10.069], [0.422, 7.996, 5.245], [2.868, 0.113, 10.467], [9.032, 7.176, 14.281], [4.996, 6.502, 9.878], [3.931, 3.467, 7.156], [6.352, 2.299, 7.255], [4.395, 0.877, 6.344], [0.125, 0.099, 5.188], [2.744, 9.601, 5.394], [8.942, 8.262, 18.655], [2.145, 0.369, 11.883], [9.46, 7.758, 5.975], [9.736, 8.206, 11.738], [7.792, 2.586, 6.602], [8.871, 6.288, 5.755], [6.203, 3.884, 12.075], [8.207, 10.161, 11.153], [9.538, 5.713, 12.186], [8.246, 1.367, 5.612], [4.661, 9.829, 13.482], [8.867, 2.793, 7.813], [2.325, 1.923, 12.236], [2.251, 5.004, 8.686], [7.91, 5.144, 8.136], [9.301, 3.017, 13.868], [3.472, 9.816, 8.167], [10.381, 9.556, 9.635], [10.223, 2.019, 16.866], [6.41, 7.221, 18.931], [1.984, 9.241, 24.795], [3.784, 7.175, 10.639], [1.826, 5.331, 18.493], [6.216, 5.932, 20.985], [7.346, 3.68, 19.654], [7.226, 5.742, 24.798], [3.744, 9.202, 21.125], [4.557, 4.018, 19.002], [2.298, 7.49, 22.978], [10.042, 9.246, 24.746], [10.038, 5.75, 24.753], [9.028, 2.56, 18.439], [1.367, 0.08, 20.432], [6.079, 0.493, 24.367], [4.829, 4.0, 22.785], [8.671, 5.746, 23.276], [3.268, 8.489, 16.539], [4.757, 7.286, 20.617], [4.828, 0.493, 22.78], [7.554, 3.995, 22.982], [7.902, 7.592, 20.443], [7.553, 0.494, 22.982], [3.574, 5.553, 21.06], [4.784, 5.753, 24.743], [8.818, 5.897, 21.136], [6.024, 8.507, 16.85], [6.083, 3.994, 24.37], [5.564, 0.271, 20.703], [7.553, 7.494, 22.985], [5.534, 3.937, 20.85], [2.302, 0.493, 22.978], [10.081, 0.494, 22.792], [10.04, 2.244, 24.747], [7.227, 9.244, 24.798], [2.299, 3.997, 22.972], [3.416, 9.242, 23.262], [4.786, 9.245, 24.735], [9.998, 0.433, 20.715], [2.668, 9.47, 19.414], [0.836, 0.492, 24.373], [10.08, 3.997, 22.793], [6.078, 7.494, 24.371], [3.477, 7.557, 19.027], [0.837, 3.993, 24.374], [6.754, 2.809, 17.394], [0.834, 7.491, 24.376], [8.934, 9.278, 21.096], [1.983, 5.739, 24.796], [5.056, 4.139, 15.036], [1.983, 2.246, 24.789], [0.577, 6.368, 16.78], [6.339, 8.862, 20.858], [9.413, 4.08, 20.502], [3.419, 5.744, 23.265], [8.669, 9.244, 23.274], [4.786, 2.245, 24.734], [2.64, 3.927, 20.028], [7.227, 2.244, 24.794], [6.098, 2.098, 21.218], [3.57, 2.59, 21.102], [8.671, 2.244, 23.273], [2.947, 6.619, 16.98], [3.418, 2.246, 23.26], [9.057, 2.164, 21.148], [3.103, 4.489, 16.426], [10.081, 7.491, 22.792], [0.756, 3.664, 20.354], [4.524, 9.904, 16.788], [4.994, 3.792, 16.986], [4.828, 7.493, 22.782], [3.216, 6.357, 14.933], [4.768, 0.0, 14.965], [6.648, 1.664, 10.809], [10.092, 9.166, 18.116], [5.052, 6.139, 17.157], [8.843, 4.482, 14.4], [2.604, 1.641, 17.314], [4.563, 5.5, 12.833], [5.958, 5.386, 12.305], [0.45, 5.188, 17.797], [4.074, 1.884, 16.904], [6.197, 6.172, 11.0], [9.775, 5.327, 18.738], [9.975, 9.164, 16.588], [7.026, 5.916, 13.265], [0.909, 8.6, 18.627], [3.301, 7.246, 12.686], [9.936, 0.177, 18.491], [4.595, -0.157, 18.959], [9.243, 7.283, 16.214], [2.552, 0.131, 17.628], [6.258, 7.101, 17.404], [7.494, 2.446, 18.693], [7.472, 6.421, 16.801], [10.767, 3.918, 16.958], [7.12, 1.057, 19.167]]}, "run_times": ["melt and quench of 2 cells with the learned potential PET-MAD, 64 runs (170 atoms): 2,141 to 4,055 s each on 4 vCPUs (AMD EPYC, Intel Xeon).", "r²SCAN relaxation, 128 runs (170 atoms): 120 to 1,456 s each on 16 vCPUs (AMD EPYC, Intel Xeon).", "HSE06 single point, 4 runs (170 atoms): 403 to 1,291 s each on 16 vCPUs (AMD EPYC, Intel Xeon)."]}